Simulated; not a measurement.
{"formula": "SrGeTeO6", "space_group": "P312", "property": "point defect", "of": {"defect": "Sb on Te's site"}, "method": {"name": "r²SCAN supercell at one k-point, searched from several starting structures in PBEsol, corrected for its size, and set against HSE06's band edges", "program": "VASP 6.6.1, with our DFT code for the band edges and the permittivity, and pydefect 0.10.1 for the correction", "known_error": "Twenty-four acceptors' levels were 0.26 eV from measured ones on average, and mostly too deep, and localised holes were up to 0.8 eV too deep; formation energies were 0.5 eV off for Schottky and Frenkel pairs, nearly all in halides, and a like calculation of neutral oxygen vacancies was 0.8 eV off."}, "notes": ["Charges from +1 to −1 were calculated, in a supercell of 72 atoms whose images lie 10.2 Å apart. There, at one mean-value k-point, away from Γ, VASP relaxed eleven defect structures with PBEsol, and then, with r²SCAN, the best at each charge that the defect held. A relaxation stops, often at its first step in the second functional, once it is predicted to gain under 4 meV more in the first or 8 meV in the second, and that gain is counted. One that runs out of steps may have up to 50 meV left. The size correction (after Kumagai and Oba) uses a static permittivity of 6.9 to 10.1 by axis.", "The remaining notes are on the crystal's structure and ground state.", "The gap in r²SCAN is typically 20 to 30% too narrow, by our tests."], "caution": "Some of these results are doubtful; see the notes after them.", "values": {"host_band_gap_eV": 5.13, "stable_charges": [0, -1], "further_charges_may_be_stable": true, "transition_levels": [{"charges": "0/-1", "above_valence_band_eV": 1.9, "below_conduction_band_eV": 3.23, "kind": "hole localised at the defect"}], "formation_energy_with_fermi_level_at_valence_band_top_eV": {"+1": 2.03, "0": 1.65, "-1": 3.55}, "formation_energy_with_fermi_level_in_mid_gap_eV": 0.98, "growth_for_these_energies": {"favours_the_defect": "most", "chemical_potentials_from_elements_at_0_K_eV": {"Sb": -3.05, "Te": -1.84}, "in_equilibrium_with": ["O₂ gas at 1000 K and 1 bar", "solid SrGeO₃ from the Materials Project", "solid SrGe₄O₉ from the Materials Project", "solid SrSb₂O₆ from the Materials Project"]}, "unpaired_electrons": {"0": 1, "-1": 0}, "capture_of_a_carrier": {"charge_before": 0, "captures": "electron", "zero_phonon_line_eV": 3.23, "relaxation_energy_eV": 1.31, "mean_phonon_energy_meV": 54, "huang_rhys_factor": 24.5, "classical_barrier_to_nonradiative_capture_eV": 0.7, "emission_peak_if_radiative_eV": 1.92, "emission_width_at_300_K_eV": 0.71}}, "structure": {"cell": {"a": 5.079, "c": 5.442}, "sites": [["Sr", "1a", 0, 0, 0], ["Ge", "1d", "1/3", "2/3", 0.5], ["Te", "1f", "2/3", "1/3", 0.5], ["O", "6l", 0.004, 0.3823, 0.6977]], "relaxed_in": "r²SCAN", "starting_structure": "a measured one from the Crystallography Open Database"}, "ground_state": {"method": "r²SCAN", "program": "our DFT code", "energy_above_hull_meV_per_atom": 0, "magnetic_order": "none"}, "notes_on_the_results": {"notes": ["Aligned by the mean electrostatic potential, HSE06's valence-band top lies 0.84 eV below r²SCAN's, and its conduction-band bottom 0.33 eV above r²SCAN's, whose gap is 3.96 eV with the supercell's settings. These values leave out spin–orbit coupling, which hardly changes the ground state's gap. Unless it is said below, a deep level stays put while those edges move, so its depth changes by that edge's shift.", "At the level (0/−1) the hole is localised on a single O (one with 1 Ge, 1 Sb and 1 Sr neighbours). Its energy is taken from the orbital that it empties, in the distorted cell with that orbital filled, since r²SCAN would spread it out, and moves with the valence-band top from r²SCAN to HSE06. It isn't known whether the defect can turn positive, since no starting structure put a second hole into the first one's distortion.", "At a charge of −1, it has 6 O at 1.98 Å, where Te had 6 O at 1.93 Å. At a charge of 0 the defect has the localised hole. 82% of its orbital is on one O. The O's bond to Ge, of 1.87 Å, lengthens by 0.13 Å, its bond to Sb, of 1.98 Å, lengthens by 0.12 Å, and its bond to Sr, of 2.47 Å, lengthens by 0.13 Å.", "At a charge of +1 it or the atoms near it can rearrange, but the best such structure that was found misses being stable by 0.38 eV where it comes nearest: it has 6 O at 1.91 to 2.06 Å, where Te had 6 O at 1.93 Å, and lies 0.4 Å off the site.", "At a charge of 0 the defect can capture an electron from the conduction-band bottom, which frees 3.23 eV. The atoms then move, by 3.0 amu^½ Å in mass-weighted distance, and give 1.31 eV to phonons, so the emission peaks at 1.92 eV. Of that relaxation, 0.41 eV is the correction for the cell's size, mostly for the ions' polarisation beyond it. The motion and its forces are only those within the cell. By the forces that set off that motion, the phonons' mean energy is 54 meV, and so the Huang–Rhys factor is 25. That makes the band 0.62 eV wide at half its height in the cold, and 0.71 eV at 300 K. The two states' parabolas cross 0.70 eV up, which is the classical barrier to capture without light. Any error in HSE06's gap passes into these energies. Stiff modes rule the phonons' mean energy, so the Huang–Rhys factor is a lower bound. The electron is taken from its band's edge, though by this method it first traps itself in this crystal, by 0.45 eV, which would lower the zero-phonon line by as much. In our tests in GaN, this method's emission peaks were 0.15 to 0.9 eV too low.", "By this method a hole also traps itself in the perfect crystal, by 0.89 eV, so no more than the rest of its depth binds it to the defect.", "O₂ is taken as no richer than at 1000 K and 1 bar, and all else is at 0 K. With the Fermi level less than 1.58 eV below the conduction-band bottom its energy is below zero, so it would form until it had pushed the Fermi level back.", "Only the nearest neighbours are listed, so longer bonds may be left out. HSE06 often makes so wide a gap too narrow, by a few tenths of an eV or, in the widest, by over 2 eV, so levels may lie further from one edge or both than is given, and one just inside the true gap may be missed. The edges' error also passes into the formation energies of charged states, and of those with a shallow or localised carrier."]}, "run_times": {"this_property": ["Our DFT code, r²SCAN single point (9 atoms, 81 k-points): 11 s on 4 vCPUs (AMD EPYC).", "Our DFT code, HSE06 single point with band energies (9 atoms, 4×4×4 k-mesh, bands at 1 k-point): 19 s on 16 vCPUs (AMD EPYC).", "Our DFT code, r²SCAN single point with band energies (9 atoms, 6×6×6 k-mesh, bands at 4 k-points): 11 s on 4 vCPUs (AMD EPYC).", "Our DFT code, r²SCAN DFPT Γ-point phonons, permittivity and Born charges with their ground state (9 atoms, 81 k-points, further k-points of its own for the field's response): 14 s on 16 vCPUs (AMD EPYC).", "pydefect, finite-size charge corrections, 17 runs: 2 to 3 s each on 4 vCPUs (AMD EPYC), summing to 36 s.", "Its runs, timed or not, include those on the perfect crystal, and any on an element, but not those behind its hull of competing phases."]}}